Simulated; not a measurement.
{"formula": "HfS2", "space_group": "R-3m", "property": "point defect", "of": {"defect": "interstitial Li"}, "method": {"name": "HSE06 supercell at one k-point, with the atoms held where r²SCAN+rVV10 left them after a search in PBEsol, and corrected for its size", "program": "VASP 6.6.1, with our DFT code for the band gap and the permittivities, and pydefect 0.10.1 for the correction", "known_error": "This sort of defect wasn't checked systematically, but donors' levels deeper than 0.1 eV were 0.3 eV from measured ones on average, and anion vacancies' 0.5 eV."}, "notes": ["Charges from +1 to −1 were calculated, in a supercell of 48 atoms whose images lie 9.6 Å apart. There, at one mean-value k-point, away from Γ, VASP relaxed eight defect structures with PBEsol, and then, with r²SCAN+rVV10, the best at each charge that the defect held. A relaxation stops, often at its first step in the second functional, once it is predicted to gain under 4 meV more in the first or 8 meV in the second, and that gain is counted. One that runs out of steps may have up to 50 meV left. The size correction (after Kumagai and Oba) uses a static permittivity of 5 to 36 by axis.", "Only its likeliest places were calculated, so a lower one may have been missed. Only the nearest neighbours are listed, so longer bonds may be left out.", "A shallow level's depth isn't the hybrid's own, since the model takes its mass and permittivity from the study in r²SCAN.", "The remaining notes are on the crystal's structure and ground state.", "The gap in r²SCAN+rVV10 is typically 20 to 30% too narrow, by our tests."], "caution": "Some of these results are doubtful; see the notes after them.", "structure": {"cell": {"a": 3.632, "c": 35.655}, "sites": [["Hf", "6c", 0, 0, 0.0824], ["S", "6c", 0, 0, 0.2106], ["S", "6c", 0, 0, 0.3755]], "relaxed_in": "r²SCAN+rVV10", "starting_structure": "a calculated one from the Alexandria database"}, "values": {"host_band_gap_eV": 1.82, "stable_charges": [1, 0], "transition_levels": [{"charges": "+1/0", "above_valence_band_eV": 1.8, "below_conduction_band_eV": 0.02, "kind": "shallow donor"}]}, "ground_state": {"method": "r²SCAN+rVV10", "program": "our DFT code", "energy_above_hull_meV_per_atom": 0, "magnetic_order": "none"}, "notes_on_the_results": {"notes": ["VASP then ran HSE06 on two of the defect's structures and on the perfect cell, with the atoms held. Those are the states that were stable in r²SCAN or might become so, and the hybrid hasn't tested any other charge. The valence-band top is the perfect cell's highest level, moved by r²SCAN's step from its k-point to the true top, and the gap of 1.8 eV is HSE06's by our DFT code. These values leave out spin–orbit coupling, which hardly changes the ground state's gap.", "As the Fermi level rises through the gap, the defect's charge goes from +1 to 0. (+1/0) is shallow: no deeper state of its electron was found, and a hydrogen-like model with a calculated band mass of 0.56 free-electron masses binds it by roughly 0.021 eV. No negative state was found to be stable in the gap.", "Counting from the valence-band top, the study from r²SCAN+rVV10's energies, in the same gap, has (+1/0) shallow, about 0.021 eV from the conduction-band bottom by a hydrogen-like model.", "At a charge of +1, it has 6 S at 2.61 Å.", "In HSE06 some of the charge is in a band at a charge of 0, so that state is left out.", "These further numbers aren't settled. A state at a charge of 0 isn't counted, since some of the charge is in a band. If it is counted, then by HSE06's own states, at +1 and 0, (+1/0) lies 0.15 eV inside the conduction band. The energy of so spread an electron depends on the cell. At its one k-point, the perfect crystal's lowest empty level lies 0.27 eV above the conduction-band bottom, and the electron gains up to 0.12 eV by exchange with itself."]}, "run_times": {"this_property": ["Our DFT code, r²SCAN single point, 2 runs (6 atoms): 6 s (100 k-points) and 9 s (338 k-points) on 4 vCPUs (AMD EPYC).", "Our DFT code, r²SCAN single point with band energies, 4 runs (6 atoms): from 6 s (100 k-points, bands at 39 k-points) to 9 s (100 k-points, bands at 61 k-points) on 4 vCPUs (AMD EPYC), summing to 29 s.", "Our DFT code, HSE06 single point with band energies, 2 runs (6 atoms, 128 k-points): 23 s (bands at 1 k-point) and 40 s (bands at 2 k-points) on 16 vCPUs (AMD EPYC).", "Our DFT code, r²SCAN DFPT Γ-point phonons, permittivity and Born charges with their ground state (6 atoms, 128 k-points, further k-points of its own for the field's response): 25 s on 16 vCPUs (AMD EPYC).", "pydefect, finite-size charge corrections, 9 runs: 2 to 4 s each on 4 vCPUs, summing to 27 s.", "Its runs, timed or not, include those on the perfect crystal, and the semilocal search for the defect's structures."]}}